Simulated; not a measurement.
{"material": "amorphous Al₈₃Hf₁₇ oxynitride with 28% N", "nominal_atomic_percent": {"Al": 34.72, "Hf": 7.11, "N": 16.29, "O": 41.88}, "how_its_cells_were_made": "The learned potential PET-MAD-S 1.6 cooled 6 melts of about 98 atoms (starting temperature 3600 to 4000 K) at 80 to 89 K/ps, with its pressure corrected to DFT's, to 45% of their starting temperature, and then to 300 K in a few ps. VASP, in r²SCAN+rVV10 without spin, then relaxed each glass's atoms and volume at 0 K. Springs kept the hot anions from pairing. So fast a quench leaves more disorder than a real glass has, and the composition may really crystallise or unmix.", "cell": "Number 2 of 6. One cell's values scatter about the glass's.", "atoms_in_the_cell": {"Al": 34, "Hf": 7, "N": 16, "O": 41}, "structure": {"method": "A learned potential's quench, last relaxed in r²SCAN+rVV10 by our DFT code.", "cubic_cell_side_angstrom": 10.292, "positions_angstrom": {"Al": [[8.62, 5.94, 3.22], [3.03, 5.94, 6.3], [3.31, 8.01, 1.82], [0.47, 8.35, 3.3], [2.38, 4.33, 8.91], [5.34, 4.91, 8.05], [4.74, 5.29, 0.77], [9.5, 1.37, 0.29], [1.99, 0.5, 1.88], [6.98, 8.14, 4.93], [7.49, 2.65, 8.9], [1.26, 9.14, 10.09], [5.2, 1.55, 8.43], [2.52, 3.27, 4.9], [7.4, 7.31, 7.64], [8.78, 7.72, 0.66], [8.05, 4.68, 6.61], [4.48, 1.71, 3.48], [1.03, 3.26, 2.3], [9.87, 7.52, 5.87], [4.93, 8.99, 7.21], [10.09, 6.69, 8.53], [6.63, 1.95, 0.91], [7.06, 9.67, 9.53], [8.63, 3.87, 1.7], [7.06, 1.89, 5.33], [1.97, 8.45, 7.13], [5.65, 7.48, 9.99], [1.42, 5.95, 3.76], [9.6, 3.1, 4.71], [0.41, 5.81, 0.64], [10.09, 3.52, 8.22], [3.74, 2.43, 0.63], [7.66, 5.21, 9.94]], "Hf": [[5.67, 4.9, 4.28], [6.04, 9.82, 2.21], [1.34, 0.64, 4.88], [8.9, 0.07, 3.13], [2.38, 1.12, 7.79], [3.58, 8.19, 4.73], [8.97, 10.17, 7.17]], "N": [[6.52, 1.1, 9.56], [2.15, 7.56, 3.15], [5.01, 1.53, 1.69], [8.91, 4.18, 3.43], [6.84, 8.54, 0.77], [0.62, 5.08, 9.18], [8.04, 0.89, 1.57], [6.91, 3.72, 5.41], [5.9, 5.68, 9.7], [6.11, 8.45, 8.47], [8.15, 8.4, 6.3], [8.8, 5.82, 1.24], [3.55, 4.91, 7.66], [0.35, 7.57, 10.28], [1.0, 2.61, 4.03], [7.41, 3.48, 0.41]], "O": [[4.28, 6.25, 4.98], [5.42, 8.71, 5.51], [4.61, 8.61, 2.9], [3.64, 7.75, 7.11], [4.44, 0.38, 7.39], [2.28, 2.22, 1.56], [4.11, 3.32, 4.12], [10.02, 2.87, 1.18], [3.66, 1.76, 9.32], [0.5, 0.7, 6.8], [6.57, 5.84, 7.03], [5.86, 3.18, 8.16], [3.49, 4.16, 0.17], [8.35, 6.86, 9.15], [8.26, 4.26, 8.4], [1.25, 5.06, 2.13], [2.55, 9.59, 5.83], [10.28, 9.11, 4.89], [2.65, 9.39, 0.99], [7.44, 1.12, 6.9], [4.13, 7.02, 0.66], [1.75, 7.16, 5.8], [2.06, 4.92, 5.04], [2.08, 9.52, 8.57], [7.32, 9.27, 3.63], [0.69, 10.26, 2.96], [0.26, 8.12, 7.5], [2.66, 1.94, 5.99], [9.36, 8.46, 2.23], [1.49, 2.83, 8.4], [0.64, 0.39, 0.42], [3.03, 0.59, 3.49], [8.79, 1.45, 4.64], [5.41, 4.94, 2.33], [5.94, 1.1, 4.2], [7.16, 6.54, 4.1], [8.75, 9.68, 9.07], [10.06, 6.7, 4.08], [9.23, 2.04, 8.95], [9.25, 6.1, 6.82], [9.61, 3.55, 6.43]]}}, "density": {"method": "The volume that VASP's r²SCAN+rVV10 gave after the learned potential's quench.", "known_error": "It was 4% from the measured density (root mean square) in 45 oxide glasses and dense films.", "g_per_cm3": 4.64}, "thermal_conductivity": {"method": "Calculated by the harmonic theory of Allen and Feldman, in r²SCAN+rVV10 without spin, by our plane-wave PAW DFT code. That relaxed the cell's atoms again at its volume, to 0.003 eV/Å, and found its force constants by perturbation theory, at 500 eV and Γ. They were interpolated to 4×4×4 wavevectors, with the long-ranged forces of the Born charges. A mode's diffusivity sums its couplings to the others by the heat flux, and we gave that sum's delta function a Gaussian's standard deviation of 1.5 meV, which is four spacings of the lower half of the modes. The modes have Bose–Einstein statistics, and the structure is frozen at every temperature. Anharmonicity, the long free paths of sound waves, any electrons' heat and a film's interfaces are left out.", "known_error": "It usually reads low, and it failed its check on films. For about 55 bulk oxide glasses at room temperature, it gave a median 0.8 of the measured value, and 0.65 to 1.1 for eight in ten. About a quarter of those were measured as diffusivities, which we multiplied by our own heat capacities. For 19 oxide and nitride films the median was 0.8 too, but that range was 0.5 to 1.6, and it predicted the changes between one laboratory's films no better than assuming none. In–Zn and In–Ga–Zn oxides read 0.45 to 0.75, and no oxide of Hf or Zr could be checked. Other temperatures are nearly unchecked, and the cold values can be much lower still, as Si₃N₄'s was at 100 K.", "at_300_k_w_per_m_k": 1.13, "along_x_y_and_z_at_300_k_w_per_m_k": [1.11, 1.14, 1.14], "by_temperature_w_per_m_k": {"100 K": 0.407, "150 K": 0.659, "200 K": 0.861, "250 K": 1.01, "300 K": 1.13, "400 K": 1.28, "500 K": 1.36, "600 K": 1.42}}, "dielectric_response": {"method": "Perturbation theory in r²SCAN+rVV10 by our DFT code, on a shifted 2×2×2 mesh, with the ions' part from the harmonic modes at Γ. One soft mode can dominate that part in a cell.", "known_error": "These weren't themselves checked against measurements. In 356 oxide cells both constants were a median 2% above those of a method in VASP, whose static constant erred by about 25% against measured oxides. That one was 1.6 to 1.8 times too high for five of nine films with much La or Zr, and only 0.4 to 0.6 of the four highest measured constants, those of Nb₂O₅, SrTa₂O₆, LaLuO₃ and a bismuth borate.", "electronic_dielectric_constant": 3.66, "static_dielectric_constant": 11.6, "mean_born_charges_e": {"Al": 2.76, "Hf": 4.59, "N": -2.41, "O": -2.13}}, "run_times": ["r²SCAN+rVV10 relaxation, perturbation theory with a field and Allen–Feldman sums in our DFT code (98 atoms): 381 s on 16 vCPUs (AMD EPYC)."]}